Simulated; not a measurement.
{"series": "Defects between the atoms in InAs, at a charge of +1, as scatterers of heat", "what_changes": "the guest", "about": "These values are gathered from the members' own records, and the series may have further members that aren't given here. A pair of members is compared in the methods that have both. The methods disagree on it if two put it in opposite orders, each by more than any stated margin, and it's otherwise too close to tell if one is within that margin. Signs are counted likewise. A percentage is null where the mean size is within the margin. Agreement between methods doesn't show that they're right.", "quantities": [{"quantity": "the thermal resistivity that 1e20 defects per cm³ add at 300 K, in m K/kW", "methods_and_checks": ["Each value is from VASP's force constants in that method, our T-matrix for one defect, and phono3py's Boltzmann equation, with our own sum over the three lowest branches. HSE06 and PBEsol take part of their force constants from r²SCAN, so the three aren't independent. Scattering by free carriers is left out, and for dopants that give them the measured added resistivity is typically four times r²SCAN's. For other impurities r²SCAN's is typically off by a factor of 1.6, either way. Both missed our pass mark of 1.5. Defects nearly always lower the conductivity, so the tally of signs says little here."], "members": [{"member": "H", "note": "It's rough in every method, for a reason that its own record gives.", "r²SCAN": 34.9, "HSE06": 32.8, "PBEsol": 43.8}, {"member": "Li", "r²SCAN": 8.11, "HSE06": 6.72, "PBEsol": 10.5}, {"member": "B", "note": "It's rough in PBEsol, for a reason that its own record gives. ", "r²SCAN": 47.9, "HSE06": 42.3, "PBEsol": 48.7}, {"member": "Cu", "note": "It's rough in HSE06, for a reason that its own record gives.", "r²SCAN": 20.9, "HSE06": 20.6, "PBEsol": 25.4}], "agreement": {"all methods": {"on_each_member's_sign": {"agree": 4, "disagree": 0}, "on_each_pair's_order": {"agree": 6, "disagree": 0}}, "HSE06 against r²SCAN": {"on_each_member's_sign": {"agree": 4, "disagree": 0}, "on_each_pair's_order": {"agree": 6, "disagree": 0}, "mean_difference": -2.35, "mean_absolute_difference_as_percent_of_the_mean_size": 8.4, "mean_absolute_difference_in_changes_between_members_as_percent_of_their_mean_size": 12.5}, "PBEsol against r²SCAN": {"on_each_member's_sign": {"agree": 4, "disagree": 0}, "on_each_pair's_order": {"agree": 6, "disagree": 0}, "mean_difference": 4.15, "mean_absolute_difference_as_percent_of_the_mean_size": 14.8, "mean_absolute_difference_in_changes_between_members_as_percent_of_their_mean_size": 19.8}}}, {"quantity": "the fall in the conductivity, as a mean over directions, at 300 K with 1e20 defects per cm³, in per cent", "methods_and_checks": ["Each value is from VASP's force constants in that method, our T-matrix for one defect, and phono3py's Boltzmann equation, with our own sum over the three lowest branches. HSE06 and PBEsol take part of their force constants from r²SCAN, so the three aren't independent. Scattering by free carriers is left out, and for dopants that give them the measured added resistivity is typically four times r²SCAN's. For other impurities r²SCAN's is typically off by a factor of 1.6, either way. Both missed our pass mark of 1.5. Defects nearly always lower the conductivity, so the tally of signs says little here."], "members": [{"member": "H", "note": "It's rough in every method, for a reason that its own record gives.", "r²SCAN": 46.9, "HSE06": 48.3, "PBEsol": 48.6}, {"member": "Li", "r²SCAN": 17.0, "HSE06": 16.0, "PBEsol": 18.4}, {"member": "B", "note": "It's rough in PBEsol, for a reason that its own record gives. ", "r²SCAN": 54.8, "HSE06": 54.6, "PBEsol": 51.2}, {"member": "Cu", "note": "It's rough in HSE06, for a reason that its own record gives.", "r²SCAN": 34.6, "HSE06": 37.0, "PBEsol": 35.3}], "agreement": {"margin": 1.0, "all methods": {"on_each_member's_sign": {"agree": 4, "disagree": 0}, "on_each_pair's_order": {"agree": 6, "disagree": 0}}, "HSE06 against r²SCAN": {"on_each_member's_sign": {"agree": 4, "disagree": 0}, "on_each_pair's_order": {"agree": 6, "disagree": 0}, "mean_difference": 0.65, "mean_absolute_difference_as_percent_of_the_mean_size": 3.3, "mean_absolute_difference_in_changes_between_members_as_percent_of_their_mean_size": 9.4}, "PBEsol against r²SCAN": {"on_each_member's_sign": {"agree": 4, "disagree": 0}, "on_each_pair's_order": {"agree": 6, "disagree": 0}, "mean_difference": 0.05, "mean_absolute_difference_as_percent_of_the_mean_size": 4.8, "mean_absolute_difference_in_changes_between_members_as_percent_of_their_mean_size": 13.2}}}]}